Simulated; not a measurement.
{"formula": "Cs3Ca2InCl9", "space_group": "P-3m1", "property": "Bader charges", "method": {"name": "r²SCAN+rVV10, with Bader's analysis of the density", "program": "our DFT code", "known_error": "In our tests on over 100 crystals, our DFT code's and VASP's mean charges of an element differed by 0.01 e in the median, and by about 0.3 e at most, in perchlorates, where our DFT code's match a calculation with all the electrons."}, "notes": ["A Bader charge is not an oxidation state: in a salt it's usually smaller, and in an alloy it also counts how the atoms share the space.", "Our own script averages the atoms' charges, and gives any maximum of the density on a bond between two like atoms of a non-metal or metalloid to those atoms.", "The remaining notes are on the crystal's structure and ground state.", "r²SCAN+rVV10 can choose the wrong magnetic order, or give one to a crystal that really has none."], "caution": "The crystal's structure or ground state is in some doubt; see the notes after the results.", "structure": {"cell": {"a": 7.613, "c": 9.326}, "sites": [["Cs", "1a", 0, 0, 0], ["Cs", "2d", "1/3", "2/3", 0.336], ["Ca", "2d", "1/3", "2/3", 0.836], ["In", "1b", 0, 0, 0.5], ["Cl", "3e", 0.5, 0, 0], ["Cl", "6i", 0.1676, 0.8324, 0.668]], "relaxed_in": "r²SCAN+rVV10", "starting_structure": "a calculated one from the Alexandria database"}, "values": {"mean_charges_e": {"Cs": 0.89, "Ca": 1.58, "In": 1.31, "Cl": -0.79}, "mean_basin_volumes_Å3": {"Cs": 39.6, "Ca": 12.6, "In": 18.2, "Cl": 33.9}}, "ground_state": {"method": "r²SCAN+rVV10", "program": "our DFT code", "energy_above_hull_meV_per_atom": 62, "magnetic_order": "antiferromagnetic"}, "notes_on_the_results": {"notes": ["The remaining notes are on the crystal's structure and ground state.", "At its size, the gap in r²SCAN+rVV10 is typically 20 to 40% too narrow, by our tests, and can be under half the real one."]}, "run_times": {"this_property": ["Our DFT code, r²SCAN+rVV10 single point with Bader charges (30 atoms, 72 k-points, spin-polarised): 95 s on 16 vCPUs (Intel Xeon)."]}}